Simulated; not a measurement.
{"formula": "Ta2Mn3Ge", "space_group": "P6_3/mmc", "property": "magnetic ground state among collinear orders", "method": {"name": "r²SCAN", "program": "dft", "known_error": "On metals of V to Ni other than oxides and halides in our tests, it told rightly whether a magnet has a net moment or is an antiferromagnet in 82 of 96, made strong magnets' net moments 14% too large on average, and gave moments to 13 of 22 that have no magnetic order. Its competing phases and elements may have used any of our builds. Put on one zero, their energies agreed within 0.13 meV per atom in nine of ten, but about one magnetic run in fifty ended in another state."}, "notes": ["The moments are spins alone, and a site's is that within a sphere whose radius is about 0.4 of its atom's shortest bond.", "The values with spin–orbit coupling rest on a further run, with no atom moved and the spins started along c. All the others leave it out.", "Plain r²SCAN's moments in the antiferromagnetic metals that we tested were about right where the measured ones are large, but 1 to 2 μB too high where those are about 2 μB or less. Plain r²SCAN also gives moments, small or large, to many metals that have no magnetic order."], "caution": "Some of these results are doubtful; see the notes after them.", "structure": {"cell": {"a": 4.943, "c": 7.903}, "sites": [["Ta", "4f", "1/3", "2/3", 0.0651], ["Mn", "6h", 0.8279, 0.6558, 0.25], ["Ge", "2a", 0, 0, 0]], "relaxed_in": "r²SCAN", "starting_structure": "a calculated one, made by putting other elements into a structure from the Materials Project or the Crystallography Open Database and relaxing it with the learned potential PET-OMat"}, "values": {"magnetic_order": "antiferromagnetic", "kind_of_order_is_decided_in_this_method": true, "net_moment_μB_per_formula_unit": 0.0, "site_moments_μB": {"Ta": [0.18, -0.18], "Mn": [2.18, -2.18]}, "with_spin_orbit": {"sizes_of_spin_moments_μB": {"Ta": 0.18, "Mn": 2.18}}, "without_it_on_the_same_k_points": {"sizes_of_spin_moments_μB": {"Ta": 0.18, "Mn": 2.18}}, "list_of_orders": [{"order": "the ground state's order (spins opposed in none of the Mn–Mn pairs at 2.38 Å, none at 2.52 Å and half at 4.24 Å)", "energy_meV_per_magnetic_atom": -31}, {"order": "spins opposed in none of the Mn–Mn pairs at 2.38 Å, none at 2.52 Å and 1/4 at 4.24 Å", "energy_meV_per_magnetic_atom": -23}, {"order": "spins opposed in 1/3 of the Mn–Mn pairs at 2.38 Å, 1/3 at 2.52 Å and half at 4.24 Å", "energy_meV_per_magnetic_atom": -18.1}, {"order": "spins opposed in none of the Mn–Mn pairs at 2.38 Å, 2/3 at 2.52 Å and half at 4.24 Å", "energy_meV_per_magnetic_atom": -4.5}, {"order": "parallel spins", "energy_meV_per_magnetic_atom": 0}]}, "ground_state": {"method": "r²SCAN", "program": "dft", "energy_above_hull_meV_per_atom": 0}, "notes_on_the_results": {"notes": ["By their coarse meshes of k-points, the list's energies can be several meV off.", "Spins are parallel out to 2.55 Å, and opposed in all of the Mn–Mn pairs at 4.22 Å and in none at 4.28 Å. The spins form alternating (001) layers, 4.0 Å apart.", "This is the lowest state found from 20 collinear starts. The list's distances and energies, per Mn, are from rougher runs with fewer k-points, on the structure relaxed from parallel spins. With the two compared states relaxed and with the full k-points, this state lies 38 meV per Mn below parallel spins. The list leaves out further states, from −2.7 up."]}}